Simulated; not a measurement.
{"series": "The ions of IrOₙH, in the gas", "what_changes": "the number of O ligands, n", "about": "These values are gathered from the members' own records, and the series may have further members that aren't given here. A pair of members is compared in the methods that have both. The methods disagree on it if two put it in opposite orders, each by more than any stated margin, and it's otherwise too close to tell if one is within that margin. Signs are counted likewise. A percentage is null where the mean size is within the margin. Agreement between methods doesn't show that they're right.", "quantities": [{"quantity": "the vertical ionisation energy, in eV", "methods_and_checks": ["Single points in PySCF, in a triple-zeta basis with diffuse functions (quadruple zeta for CCSD(T)), on ωB97X-D3(BJ) structures, with a shared spin–orbit shift and, unless the value is vertical, zero-point energy. A member may never have been made. The check that follows covers only the members that are marked as within it. On 24 measured vertical ionisation energies of transition metals' compounds (d⁰ and d¹⁰ halides and oxides, metallocenes and two carbonyls), ωB97M-V is off by a mean of 0.22 eV (2.3%), which passes the limit of 5% that was set beforehand, as do its trends."], "members": [{"member": "IrH", "ωB97M-V": 8.81, "PBE0-D3(BJ)": 8.82, "r²SCAN-D4": 8.83, "B2GP-PLYP-D3(BJ)": 8.82, "CCSD(T)": 8.74}, {"member": "Ir(O)H", "ωB97M-V": 9.37, "PBE0-D3(BJ)": 9.33, "r²SCAN-D4": 9.36, "B2GP-PLYP-D3(BJ)": 9.48, "CCSD(T)": 9.41}, {"member": "IrO2H", "ωB97M-V": 11.17, "PBE0-D3(BJ)": 11.02, "r²SCAN-D4": 10.85, "B2GP-PLYP-D3(BJ)": 10.77, "CCSD(T)": 10.91}], "agreement": {"margin": 0.05, "all methods": {"on_each_member's_sign": {"agree": 3, "disagree": 0}, "on_each_pair's_order": {"agree": 3, "disagree": 0}}, "PBE0-D3(BJ) against ωB97M-V": {"on_each_member's_sign": {"agree": 3, "disagree": 0}, "on_each_pair's_order": {"agree": 3, "disagree": 0}, "mean_difference": -0.06, "mean_absolute_difference_as_percent_of_the_mean_size": 0.7, "mean_absolute_difference_in_changes_between_members_as_percent_of_their_mean_size": 6.8}, "r²SCAN-D4 against ωB97M-V": {"on_each_member's_sign": {"agree": 3, "disagree": 0}, "on_each_pair's_order": {"agree": 3, "disagree": 0}, "mean_difference": -0.103, "mean_absolute_difference_as_percent_of_the_mean_size": 1.2, "mean_absolute_difference_in_changes_between_members_as_percent_of_their_mean_size": 14.4}, "B2GP-PLYP-D3(BJ) against ωB97M-V": {"on_each_member's_sign": {"agree": 3, "disagree": 0}, "on_each_pair's_order": {"agree": 3, "disagree": 0}, "mean_difference": -0.0933, "mean_absolute_difference_as_percent_of_the_mean_size": 1.8, "mean_absolute_difference_in_changes_between_members_as_percent_of_their_mean_size": 21.6}, "CCSD(T) against ωB97M-V": {"on_each_member's_sign": {"agree": 3, "disagree": 0}, "on_each_pair's_order": {"agree": 3, "disagree": 0}, "mean_difference": -0.0967, "mean_absolute_difference_as_percent_of_the_mean_size": 1.3, "mean_absolute_difference_in_changes_between_members_as_percent_of_their_mean_size": 12.7}}}, {"quantity": "the adiabatic ionisation energy, in eV", "methods_and_checks": ["Single points in PySCF, in a triple-zeta basis with diffuse functions (quadruple zeta for CCSD(T)), on ωB97X-D3(BJ) structures, with a shared spin–orbit shift and, unless the value is vertical, zero-point energy. A member may never have been made. Each ion has the lowest form that any start reached. Other isomers weren't searched for, and may lie lower. The check that follows covers only the members that are marked as within it. On 23 measured adiabatic ionisation energies of transition metals' compounds (small oxides, carbonyls, Cp compounds and three monofluorides), ωB97M-V is off by a mean of 0.22 eV (2.9%), which passes the limit of 5% that was set beforehand, as do its trends."], "members": [{"member": "IrH", "ωB97M-V": 8.81, "PBE0-D3(BJ)": 8.82, "r²SCAN-D4": 8.83, "B2GP-PLYP-D3(BJ)": 8.82, "CCSD(T)": 8.74}, {"member": "Ir(O)H", "ωB97M-V": 9.34, "PBE0-D3(BJ)": 9.3, "r²SCAN-D4": 9.34, "B2GP-PLYP-D3(BJ)": 9.48, "CCSD(T)": 9.38}, {"member": "IrO2H", "ωB97M-V": 10.95, "PBE0-D3(BJ)": 10.83, "r²SCAN-D4": 10.66, "B2GP-PLYP-D3(BJ)": 10.9, "CCSD(T)": 10.85}], "agreement": {"margin": 0.05, "all methods": {"on_each_member's_sign": {"agree": 3, "disagree": 0}, "on_each_pair's_order": {"agree": 3, "disagree": 0}}, "PBE0-D3(BJ) against ωB97M-V": {"on_each_member's_sign": {"agree": 3, "disagree": 0}, "on_each_pair's_order": {"agree": 3, "disagree": 0}, "mean_difference": -0.05, "mean_absolute_difference_as_percent_of_the_mean_size": 0.6, "mean_absolute_difference_in_changes_between_members_as_percent_of_their_mean_size": 6.1}, "r²SCAN-D4 against ωB97M-V": {"on_each_member's_sign": {"agree": 3, "disagree": 0}, "on_each_pair's_order": {"agree": 3, "disagree": 0}, "mean_difference": -0.09, "mean_absolute_difference_as_percent_of_the_mean_size": 1.1, "mean_absolute_difference_in_changes_between_members_as_percent_of_their_mean_size": 14.5}, "B2GP-PLYP-D3(BJ) against ωB97M-V": {"on_each_member's_sign": {"agree": 3, "disagree": 0}, "on_each_pair's_order": {"agree": 3, "disagree": 0}, "mean_difference": 0.0333, "mean_absolute_difference_as_percent_of_the_mean_size": 0.7, "mean_absolute_difference_in_changes_between_members_as_percent_of_their_mean_size": 8.9}, "CCSD(T) against ωB97M-V": {"on_each_member's_sign": {"agree": 3, "disagree": 0}, "on_each_pair's_order": {"agree": 3, "disagree": 0}, "mean_difference": -0.0433, "mean_absolute_difference_as_percent_of_the_mean_size": 0.7, "mean_absolute_difference_in_changes_between_members_as_percent_of_their_mean_size": 6.5}}}, {"quantity": "the adiabatic electron affinity, in eV", "methods_and_checks": ["Single points in PySCF, in a triple-zeta basis with diffuse functions (quadruple zeta for CCSD(T)), on ωB97X-D3(BJ) structures, with a shared spin–orbit shift and, unless the value is vertical, zero-point energy. A member may never have been made. Each ion has the lowest form that any start reached. Other isomers weren't searched for, and may lie lower. The check that follows covers only the members that are marked as within it. On 36 measured adiabatic electron affinities of transition metals' compounds (mostly oxides and carbonyls, with only two halides), ωB97M-V is off by a mean of 0.20 eV (9.8%), which passes the limit of 12% that was set beforehand, as do its trends."], "members": [{"member": "IrH", "note": "The spin–orbit shift, which is only rough for a transition metal's ions, is 0.11 eV for this value. In the reference determinant of B2GP-PLYP-D3(BJ), IrH⁻ is a mixture of spins (⟨S²⟩ is 1.06, against 0.75 for a pure doublet), which makes B2GP-PLYP-D3(BJ) less sure.", "ωB97M-V": 1.14, "PBE0-D3(BJ)": 1.19, "r²SCAN-D4": 1.3, "B2GP-PLYP-D3(BJ)": 1.18, "CCSD(T)": 1.42}, {"member": "Ir(O)H", "ωB97M-V": 2.07, "PBE0-D3(BJ)": 1.98, "r²SCAN-D4": 1.98, "B2GP-PLYP-D3(BJ)": 2.04, "CCSD(T)": 2.13}, {"member": "IrO2H", "ωB97M-V": 2.02, "PBE0-D3(BJ)": 1.94, "r²SCAN-D4": 1.85, "B2GP-PLYP-D3(BJ)": 1.66, "CCSD(T)": 1.76}], "agreement": {"margin": 0.05, "all methods": {"on_each_member's_sign": {"agree": 3, "disagree": 0}, "on_each_pair's_order": {"agree": 2, "disagree": 0, "too_close_to_tell": 1}}, "PBE0-D3(BJ) against ωB97M-V": {"on_each_member's_sign": {"agree": 3, "disagree": 0}, "on_each_pair's_order": {"agree": 2, "disagree": 0, "too_close_to_tell": 1}, "mean_difference": -0.04, "mean_absolute_difference_as_percent_of_the_mean_size": 4.2, "mean_absolute_difference_in_changes_between_members_as_percent_of_their_mean_size": 15.1}, "r²SCAN-D4 against ωB97M-V": {"on_each_member's_sign": {"agree": 3, "disagree": 0}, "on_each_pair's_order": {"agree": 2, "disagree": 0, "too_close_to_tell": 1}, "mean_difference": -0.0333, "mean_absolute_difference_as_percent_of_the_mean_size": 8.0, "mean_absolute_difference_in_changes_between_members_as_percent_of_their_mean_size": 35.5}, "B2GP-PLYP-D3(BJ) against ωB97M-V": {"on_each_member's_sign": {"agree": 3, "disagree": 0}, "on_each_pair's_order": {"agree": 2, "disagree": 0, "too_close_to_tell": 1}, "mean_difference": -0.117, "mean_absolute_difference_as_percent_of_the_mean_size": 8.2, "mean_absolute_difference_in_changes_between_members_as_percent_of_their_mean_size": 43.0}, "CCSD(T) against ωB97M-V": {"on_each_member's_sign": {"agree": 3, "disagree": 0}, "on_each_pair's_order": {"agree": 2, "disagree": 0, "too_close_to_tell": 1}, "mean_difference": 0.0267, "mean_absolute_difference_as_percent_of_the_mean_size": 11.5, "mean_absolute_difference_in_changes_between_members_as_percent_of_their_mean_size": 58.1}}}, {"quantity": "the peak of the total cross section for ionisation by electrons, in Å²", "methods_and_checks": ["The binary-encounter-Bethe (BEB) model, on PySCF's Hartree–Fock orbitals with its threshold moved to DFT's ionisation energy, or on G₀W₀'s levels from ωB97X-D3(BJ). Both have core potentials beyond Ne. On 1 measured peak cross section of a transition metal's compound, BEB on Hartree–Fock's levels is off by 0.30 Å² (2.0%), but that is too few to judge."], "members": [{"member": "IrH", "BEB on Hartree–Fock's levels": 7.54, "BEB on G₀W₀'s levels": 8.66}, {"member": "Ir(O)H", "BEB on Hartree–Fock's levels": 7.36, "BEB on G₀W₀'s levels": 8.66}, {"member": "IrO2H", "BEB on Hartree–Fock's levels": 7.24, "BEB on G₀W₀'s levels": 8.53}], "agreement": {"BEB on G₀W₀'s levels against BEB on Hartree–Fock's levels": {"on_each_member's_sign": {"agree": 3, "disagree": 0}, "on_each_pair's_order": {"agree": 2, "disagree": 0, "too_close_to_tell": 1}, "mean_difference": 1.24, "mean_absolute_difference_as_percent_of_the_mean_size": 16.8, "mean_absolute_difference_in_changes_between_members_as_percent_of_their_mean_size": 60.0}}}, {"quantity": "the mean static electronic polarisability, in Å³", "methods_and_checks": ["ωB97M-V without its VV10 term, in PySCF, with all electrons in x2c-TZVPPall and diffuse functions. The polarisability is the electronic part alone, from the dipole in small static fields. The check that follows covers only the members that are marked as within it. On 16 measured polarisabilities (of hydrides, halides, three metallocenes and OsO4), ωB97M-V is off by a mean of 0.31 Å³ (3.6%), which passes the limit of 6% that was set beforehand, as do its trends."], "members": [{"member": "IrH", "ωB97M-V": 6.02}, {"member": "Ir(O)H", "ωB97M-V": 6.7}, {"member": "IrO2H", "ωB97M-V": 6.28}]}]}